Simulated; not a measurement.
{"formula": "HfSn", "space_group": "P2_13", "property": "surface energy and work function", "of": {"face": "(1 1 1)", "terminations": ["Hf, with 3 Sn at 0.89 Å beneath it as cut", "Sn, with 3 Hf at 1.07 Å beneath it as cut"]}, "method": {"name": "r²SCAN on a slab", "program": "dft", "known_error": "In our r²SCAN tests, work functions were 0.2 eV too low on average and up to 0.7 (37 faces of 16 crystals), and five elements' mean surface energies within 21% of measurement; compounds' are untested."}, "notes": ["The surface stress is rough: in our test on one face of a metal, it went from 0.8 to 1.9 N/m with the mesh and the thickness.", "The cut breaks 21.8 Hf–Sn (2.97 to 3.11 Å), 10.9 Hf–Hf (3.47 Å) and 10.9 Sn–Sn (3.49 Å) bonds per nm², for the two new faces together.", "The slab's two sides differ, so its energy and stress are their means, and any pair of numbers is in the order of the terminations.", "The slab is bare and stoichiometric. A learned potential (PET-OMat) chose its cut and starting positions, from which r²SCAN relaxed it, with its middle held. A reconstruction may have been missed, and no other thickness was tried.", "The values leave out spin–orbit coupling."], "structure": {"cell": {"a": 5.643}, "sites": [["Hf", "4a", 0.107, 0.107, 0.107], ["Sn", "4a", 0.4066, 0.4066, 0.4066]], "relaxed_in": "r²SCAN", "starting_structure": "a measured one from the Crystallography Open Database", "slab": {"atoms": 32, "thickness_A": 13.0, "surface_cell": {"a": 7.98, "b": 7.98, "gamma": 60.0}}}, "values": {"mean_surface_energy_J_per_m2": 1.43, "work_function_eV": [3.71, 4.33], "mean_tensile_surface_stress_averaged_over_directions_N_per_m": 1.6, "outer_atoms_move_out_from_slab_middle_A": [{"Hf": -0.19}, {"Sn": -0.08}]}, "ground_state": {"method": "r²SCAN", "program": "dft", "energy_above_hull_meV_per_atom": 98, "magnetic_order": "none"}, "notes_on_the_results": {"notes": ["Another cut of this face gives 1.42 J/m², as the mean of its two sides."]}, "run_times": {"this_property": ["The learned potential PET-OMat, first guess at the structure, which DFT may not use (8 atoms): 10 s on 4 vCPUs (AMD EPYC).", "The learned potential PET-OMat, screening and relaxations of candidate slabs, 3 runs (at most 112 atoms): from 42 s (1 face) to 1.9 min (8 faces) on 16 vCPUs, summing to 4.1 min.", "r²SCAN relaxation in a fixed cell, 3 runs (cell with vacuum): from 54 s (32 atoms, 25 k-points, 7 steps) to 12 min (64 atoms, 15 k-points, 8 steps) on 16 vCPUs, summing to 14 min.", "r²SCAN relaxation in a fixed cell (24 atoms, 35 k-points, cell with vacuum, 7 steps): 5.2 min on 4 vCPUs (Intel Xeon 6975P-C).", "r²SCAN single point, 4 runs: from 45 s (24 atoms, 100 k-points, cell with vacuum) to 5.6 min (64 atoms, 28 k-points, cell with vacuum) on 16 vCPUs, summing to 11 min.", "r²SCAN single point, 4 runs: from 91 s (8 atoms, 1,200 k-points) to 2.8 min (8 atoms, 980 k-points) on 4 vCPUs, summing to 8.9 min.", "Together these used 8.7 vCPU-hours.", "These runs were for 4 cuts of its faces together."]}}